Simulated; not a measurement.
{"material": "amorphous SiO₂/largely crystalline HfO₂ with an oxide layer of 75% U and 25% B", "family": "dipole layers between amorphous silica and largely crystalline hafnia", "design": {"dopant": "U", "codopant": "B", "share": 25}, "added_cations_1e14_per_cm2": {"B": 1.81, "U": 5.44}, "method": "Learned potentials made this structure. NEP89 quenched the two films, and PET-MAD relaxed them, and then, with every mass set to 25 u, melted the middle of the stack at 5000 K, held it at 3200 K for 4.5 ps, cooled it to 1400 K in 9 ps and then to 100 K, and relaxed it. r²SCAN at 500 eV (PAW, Γ point, dipole correction) then relaxed it for up to 12 steps, towards 0.12 eV/Å. Atoms tagged 0 stayed where the potentials put them, and those tagged 2 moved as one body. The undoped stacks' and crystalline oxides' values were calculated beforehand in the DFT code, with the same PAW files. A threshold shift is the vacuum step of a blank, which is the same stack with a layer of HfO₂, less this stack's.", "check_against_measurements": "This method missed its check: for six elements, differences between mean shifts were 0.32 V off, where 0.25 was allowed and predicting no change gives 0.44. That supports a large change's direction, and not its size. The other quantities are unchecked. No measured shift was compared for B. No measured shift was compared for U.", "limits": "There is no silicon channel, gate metal or fixed charge, and the layer was put at the interface by hand. The potentials have no explicit long-range electrostatics. PET-MAD's energies favour large dipoles more than r²SCAN's do, so it probably exaggerates differences between layers. The slab's free faces can set its gap. The melt's height is fixed by an assumed volume for each oxide, which the added thickness mostly repeats.", "note": "This is one small glass. Its step scatters from glass to glass by 0.6 to 1.2 V, depending on the layer, so only the mean of many is a prediction. A state's shares are as the DFT code divides it among the atoms, and another division would give other shares.", "zero_of_the_shifts": "The blank only adds HfO₂ to HfO₂, which should shift nothing, yet its vacuum step lies 0.26 ± 0.05 V from that of the stack with no layer, for an unknown cause. So the zero of these shifts is unsure by about that much, and those from the blank were mostly more negative than the measured ones.", "threshold_shift_of_all_cells_V": {"mean": -0.336, "standard_error": 0.064, "cells": 117, "mean_from_the_stack_with_no_layer": -0.076}, "r2SCAN": {"vacuum_step_hafnia_less_silica_eV": -1.278, "slab_gap_eV": 1.438, "highest_filled_state_shares": {"O": 0.95, "Si": 0.0, "Hf": 0.05, "U": 0.0, "B": 0.0}, "lowest_empty_state_shares": {"O": 0.08, "Si": 0.0, "Hf": 0.0, "U": 0.91, "B": 0.0}, "threshold_shift_V": -0.104, "largest_force_left_eV_per_angstrom": 0.094, "dopants": {"B": {"effective_coordination_number": 2.98, "oxygen_bond_angstrom": 1.37, "share_of_its_oxygens_on_Si": 0.33, "share_of_its_oxygens_on_Hf": 0.5}, "U": {"effective_coordination_number": 4.2, "oxygen_bond_angstrom": 1.995, "share_of_its_oxygens_on_Si": 0.12, "share_of_its_oxygens_on_Hf": 0.58}}, "Si_O_Si_bridges": 43, "oxygens_on_one_Si": 10, "O_O_bonds": 0}, "structure_from_the_learned_potentials": {"cell_angstrom": [10.5, 10.5, 30.0], "elements": "O O O O O O O O Si O Si O O O Si O Si O O Si O Si O O Si Si Si O O O Si O O O Si O Si O O O Si O O O O O O O O Si Si Si Si O Si O O O O Si O O Si O Si O Si O O O Si Si Hf O O Hf Hf O O O O Hf O O O O O Hf O Hf O O O O Hf O O Hf O Hf O Hf O O O O O O Hf O O O O Hf Hf Hf O Hf O O Hf O O O Hf O Hf O O O Hf Hf O O Hf O Hf O O O Hf O Hf O U O O O U O U O O B O O O O U O O O O O O O U O B O O U O", "tags": "00101010110110110010100000011110010101010110100010100010111100111010101121212222121221211112112121121212221122221211212211212212212211211112121111111111111111111111111111111", "positions_angstrom": [[5.346, 7.885, 5.419], [6.791, 5.822, 5.82], [6.349, 5.624, 18.917], [0.037, 2.566, 6.635], [5.551, 3.548, 16.378], [3.437, 4.273, 8.054], [3.733, 1.486, 14.74], [1.665, 0.792, 5.667], [4.468, 7.181, 11.267], [6.203, 0.772, 10.118], [1.586, 2.216, 6.429], [7.588, 5.0, 10.07], [1.351, 8.381, 11.33], [2.336, 8.826, 7.166], [7.217, 10.267, 9.314], [1.843, 3.506, 9.945], [7.77, 0.373, 6.268], [4.191, 5.452, 5.796], [5.466, 10.353, 13.886], [1.474, 7.513, 7.642], [4.45, 1.394, 12.053], [8.383, 5.905, 6.089], [7.542, 0.557, 7.864], [5.347, 9.317, 7.616], [9.937, 8.491, 5.879], [5.214, 8.133, 8.73], [2.143, 9.734, 5.804], [8.905, 1.059, 12.413], [10.498, 2.314, 14.037], [4.193, 8.102, 9.939], [8.622, 10.027, 11.852], [5.153, 6.782, 7.815], [8.458, 3.424, 7.955], [1.055, 0.79, 12.237], [2.932, 2.97, 8.869], [5.903, 3.316, 11.012], [5.375, 6.476, 6.218], [8.176, 1.818, 16.788], [8.534, 5.994, 7.714], [3.066, 6.472, 11.513], [9.028, 3.075, 6.457], [7.203, 9.404, 12.304], [10.046, 4.66, 9.348], [8.937, 9.77, 5.969], [0.771, 5.654, 11.268], [9.098, 7.178, 5.343], [3.725, 9.862, 5.364], [1.899, 6.135, 6.862], [8.573, 10.17, 10.224], [8.52, 4.809, 8.825], [6.497, 4.792, 11.23], [2.922, 4.879, 6.623], [5.168, 9.394, 5.987], [10.449, 7.977, 7.334], [6.062, 8.977, 13.324], [0.84, 8.941, 5.1], [5.51, 6.028, 10.919], [9.68, 9.074, 12.563], [6.656, 8.698, 9.392], [10.072, 3.605, 14.965], [6.382, 10.398, 5.554], [2.355, 1.893, 7.816], [1.667, 6.922, 10.798], [10.341, 3.157, 11.554], [4.875, 1.313, 13.616], [8.192, 1.866, 5.76], [10.352, 1.835, 12.477], [2.261, 3.598, 5.832], [1.675, 7.079, 9.177], [8.988, 4.465, 5.605], [0.516, 4.23, 10.542], [5.206, 1.898, 10.7], [3.891, 2.507, 24.474], [9.488, 6.412, 20.8], [2.602, 4.26, 24.844], [10.372, 0.618, 19.556], [1.226, 4.259, 23.375], [0.103, 9.51, 23.078], [7.883, 6.002, 22.884], [7.878, 9.504, 22.883], [1.647, 4.325, 21.304], [3.888, 9.507, 24.475], [0.011, 2.985, 16.423], [5.356, 6.008, 23.077], [5.042, 7.757, 24.896], [8.711, 7.236, 18.5], [2.63, 9.508, 22.892], [2.176, 9.496, 17.496], [2.615, 8.535, 13.865], [0.072, 7.728, 19.296], [1.138, 5.917, 19.265], [7.848, 7.756, 24.836], [3.71, 9.138, 18.86], [9.14, 4.384, 19.036], [1.225, 7.76, 23.376], [1.436, 7.769, 21.142], [2.597, 0.758, 24.846], [7.65, 9.709, 20.634], [0.744, 8.142, 17.501], [3.893, 6.007, 24.472], [1.242, 0.764, 21.272], [6.477, 4.259, 23.37], [4.03, 7.916, 21.049], [10.288, 7.76, 24.9], [5.044, 4.258, 24.897], [2.6, 7.76, 24.848], [4.472, 5.877, 16.62], [6.589, 4.121, 21.203], [9.136, 9.507, 24.467], [2.633, 6.011, 22.891], [0.106, 2.51, 23.078], [5.352, 9.51, 23.08], [6.54, 0.76, 21.322], [9.138, 2.509, 24.468], [0.458, 4.251, 18.15], [2.319, 2.498, 20.745], [5.039, 0.759, 24.899], [6.674, 0.703, 17.806], [7.846, 0.76, 24.832], [10.286, 0.758, 24.896], [5.196, 7.834, 19.372], [7.182, 5.691, 15.746], [7.849, 4.261, 24.845], [0.858, 2.453, 19.312], [6.469, 0.759, 23.367], [7.88, 2.516, 22.884], [2.904, 9.628, 20.77], [0.109, 6.01, 23.083], [10.291, 4.257, 24.898], [7.939, 9.902, 16.613], [1.223, 0.759, 23.374], [9.138, 6.006, 24.47], [8.375, 0.77, 19.362], [2.726, 0.741, 16.713], [6.472, 7.759, 23.366], [6.782, 7.755, 20.827], [2.543, 6.127, 20.745], [3.521, 8.493, 16.294], [3.887, 6.171, 19.215], [2.631, 2.505, 22.893], [1.078, 9.435, 12.937], [5.354, 2.51, 23.079], [5.59, 2.443, 20.669], [3.816, 1.005, 20.714], [7.946, 5.738, 20.049], [5.988, 2.357, 18.779], [0.349, 4.914, 14.46], [6.302, 9.664, 19.113], [6.476, 4.277, 14.673], [9.18, 7.737, 15.327], [3.822, 7.197, 14.914], [0.167, 5.563, 16.702], [9.581, 9.28, 20.32], [3.872, 0.984, 16.042], [3.955, 3.573, 20.091], [4.102, 2.172, 9.581], [1.399, 9.671, 19.408], [6.181, 7.774, 17.393], [4.485, 4.482, 17.965], [7.039, 4.932, 12.741], [4.941, 8.131, 12.479], [0.191, 10.252, 14.943], [8.472, 3.574, 14.811], [0.148, 0.314, 17.602], [2.622, 3.998, 17.713], [4.561, 5.666, 14.014], [9.523, 0.819, 15.934], [6.282, 8.055, 14.622], [0.828, 5.679, 15.523], [5.109, 0.732, 16.601], [5.961, 2.52, 13.812], [7.759, 7.729, 16.396], [1.973, 6.349, 15.349]]}, "structure_after_r2SCAN": {"cell_angstrom": [10.5, 10.5, 30.0], "elements": "O O O O O O O O Si O Si O O O Si O Si O O Si O Si O O Si Si Si O O O Si O O O Si O Si O O O Si O O O O O O O O Si Si Si Si O Si O O O O Si O O Si O Si O Si O O O Si Si Hf O O Hf Hf O O O O Hf O O O O O Hf O Hf O O O O Hf O O Hf O Hf O Hf O O O O O O Hf O O O O Hf Hf Hf O Hf O O Hf O O O Hf O Hf O O O Hf Hf O O Hf O Hf O O O Hf O Hf O U O O O U O U O O B O O O O U O O O O O O O U O B O O U O", "tags": "00101010110110110010100000011110010101010110100010100010111100111010101121212222121221211112112121121212221122221211212211212212212211211112121111111111111111111111111111111", "positions_angstrom": [[5.346, 7.885, 5.419], [6.791, 5.822, 5.82], [6.179, 5.841, 18.953], [0.037, 2.566, 6.635], [5.35, 3.716, 16.361], [3.437, 4.273, 8.054], [3.668, 1.566, 14.732], [1.665, 0.792, 5.667], [4.44, 7.211, 11.267], [6.197, 0.782, 10.127], [1.586, 2.216, 6.429], [7.595, 5.023, 10.083], [1.269, 8.416, 11.37], [2.336, 8.826, 7.166], [7.204, 10.275, 9.307], [1.841, 3.512, 9.952], [7.77, 0.373, 6.268], [4.191, 5.452, 5.796], [5.393, 10.402, 13.905], [1.474, 7.513, 7.642], [4.439, 1.453, 12.063], [8.383, 5.905, 6.089], [7.542, 0.557, 7.864], [5.347, 9.317, 7.616], [9.937, 8.491, 5.879], [5.214, 8.133, 8.73], [2.143, 9.734, 5.804], [8.823, 1.127, 12.395], [10.316, 2.415, 14.055], [4.188, 8.13, 9.938], [8.566, 10.086, 11.85], [5.153, 6.782, 7.815], [8.458, 3.424, 7.955], [0.97, 0.868, 12.294], [2.932, 2.97, 8.869], [5.918, 3.33, 11.012], [5.375, 6.476, 6.218], [8.06, 1.949, 16.761], [8.534, 5.994, 7.714], [3.026, 6.545, 11.542], [9.028, 3.075, 6.457], [7.142, 9.488, 12.306], [10.052, 4.674, 9.33], [8.937, 9.77, 5.969], [0.757, 5.677, 11.262], [9.098, 7.178, 5.343], [3.725, 9.862, 5.364], [1.899, 6.135, 6.862], [8.561, 10.187, 10.226], [8.52, 4.809, 8.825], [6.477, 4.82, 11.22], [2.922, 4.879, 6.623], [5.168, 9.394, 5.987], [10.449, 7.977, 7.334], [6.005, 9.044, 13.317], [0.84, 8.941, 5.1], [5.461, 6.035, 10.908], [9.603, 9.152, 12.624], [6.653, 8.702, 9.398], [9.936, 3.73, 14.978], [6.382, 10.398, 5.554], [2.355, 1.893, 7.816], [1.627, 6.968, 10.81], [10.3, 3.213, 11.548], [4.832, 1.376, 13.631], [8.192, 1.866, 5.76], [10.259, 1.916, 12.488], [2.261, 3.598, 5.832], [1.672, 7.12, 9.192], [8.988, 4.465, 5.605], [0.517, 4.254, 10.527], [5.207, 1.917, 10.701], [3.72, 2.711, 24.502], [9.339, 6.597, 20.838], [2.432, 4.464, 24.872], [10.238, 0.817, 19.581], [1.055, 4.462, 23.402], [-0.067, 9.713, 23.106], [7.713, 6.206, 22.912], [7.707, 9.708, 22.911], [1.491, 4.521, 21.325], [3.717, 9.711, 24.503], [-0.133, 3.128, 16.442], [5.186, 6.212, 23.104], [4.871, 7.961, 24.923], [8.537, 7.394, 18.557], [2.459, 9.711, 22.92], [2.055, 9.674, 17.525], [2.585, 8.694, 13.875], [-0.079, 7.911, 19.322], [0.972, 6.102, 19.302], [7.677, 7.96, 24.864], [3.568, 9.319, 18.895], [8.985, 4.603, 19.077], [1.054, 7.964, 23.404], [1.281, 7.979, 21.151], [2.426, 0.961, 24.874], [7.513, 9.888, 20.679], [0.607, 8.334, 17.54], [3.723, 6.211, 24.5], [1.066, 0.977, 21.292], [6.306, 4.462, 23.397], [3.888, 8.116, 21.082], [10.118, 7.964, 24.927], [4.873, 4.461, 24.925], [2.429, 7.964, 24.876], [4.197, 6.021, 16.724], [6.429, 4.323, 21.207], [8.966, 9.711, 24.495], [2.463, 6.215, 22.919], [-0.065, 2.713, 23.106], [5.182, 9.713, 23.107], [6.384, 0.941, 21.34], [8.968, 2.712, 24.496], [0.302, 4.431, 18.192], [2.159, 2.702, 20.784], [4.869, 0.962, 24.927], [6.582, 0.871, 17.852], [7.676, 0.964, 24.86], [10.116, 0.962, 24.924], [5.05, 8.015, 19.409], [6.985, 5.785, 15.823], [7.679, 4.464, 24.873], [0.705, 2.655, 19.335], [6.299, 0.963, 23.395], [7.709, 2.72, 22.912], [2.749, 9.82, 20.806], [-0.062, 6.214, 23.111], [10.12, 4.46, 24.926], [7.867, 10.025, 16.653], [1.052, 0.962, 23.402], [8.967, 6.21, 24.498], [8.237, 0.963, 19.403], [2.663, 0.902, 16.741], [6.302, 7.963, 23.394], [6.638, 7.932, 20.868], [2.372, 6.325, 20.784], [3.382, 8.61, 16.338], [3.729, 6.351, 19.264], [2.461, 2.709, 22.92], [1.001, 9.51, 12.949], [5.183, 2.713, 23.107], [5.439, 2.604, 20.704], [3.659, 1.208, 20.765], [7.774, 5.911, 20.152], [5.861, 2.515, 18.816], [0.213, 5.027, 14.452], [6.193, 9.817, 19.132], [6.33, 4.383, 14.685], [9.024, 7.785, 15.422], [3.723, 7.346, 14.936], [0.163, 5.709, 16.7], [9.434, 9.472, 20.322], [3.808, 1.117, 16.054], [3.812, 3.761, 20.106], [4.106, 2.187, 9.584], [1.258, 9.892, 19.424], [5.965, 7.95, 17.382], [4.347, 4.652, 18.053], [6.945, 4.995, 12.76], [4.908, 8.158, 12.49], [0.102, 10.337, 14.99], [8.335, 3.773, 14.846], [0.021, 0.525, 17.594], [2.489, 4.17, 17.802], [4.475, 5.766, 14.108], [9.404, 0.919, 15.933], [6.238, 8.147, 14.633], [0.737, 5.804, 15.477], [5.05, 0.881, 16.612], [5.946, 2.55, 13.87], [7.586, 7.831, 16.462], [1.86, 6.499, 15.216]]}, "run_times": ["melt and quench of 2 cells with the learned potential PET-MAD, 64 runs (173 atoms): 2,401 to 6,276 s each on 4 vCPUs (AMD EPYC, Intel Xeon).", "r²SCAN relaxation, 126 runs (173 atoms): 574 to 7,458 s each on 16 vCPUs (AMD EPYC, Intel Xeon).", "HSE06 single point, 4 runs (173 atoms): 693 to 2,666 s each on 16 vCPUs (AMD EPYC, Intel Xeon)."]}